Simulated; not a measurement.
{"formula": "NbSe3", "space_group": "P2_1/m", "property": "relaxed structure and ground state", "method": {"name": "BLYP", "program": "dft", "in_general": "The crystal is relaxed with density functional theory in a plane-wave PAW code, using BLYP, a GGA functional, with spin. DFT starts from a learned potential's guess (PET-MAD or PET-OMat) where that lies near the starting structure, and from the starting structure too where the guess goes far. A few collinear magnetic orders are tried wherever a moment survives, and the relaxation keeps the starting symmetry unless such an order lowers it. All this is at 0 K, for perfectly ordered crystals, without zero-point energy, spin–orbit coupling, a Hubbard U or long-range dispersion forces."}, "caution": "Some of these results are doubtful; see the notes after them.", "structure": {"cell": {"a": 18.787, "b": 3.598, "c": 20.469, "beta": 130.72}, "sites": [["Nb", "2e", -0.0321, 0.25, 0.3845], ["Nb", "2e", 0.4291, 0.25, 0.0418], ["Nb", "2e", 0.3059, 0.25, 0.7072], ["Se", "2e", 0.096, 0.25, 0.5668], ["Se", "2e", 0.5519, 0.25, 0.2223], ["Se", "2e", 0.438, 0.25, 0.9089], ["Se", "2e", 0.7282, 0.25, 0.4065], ["Se", "2e", 0.9038, 0.25, 0.5842], ["Se", "2e", 0.769, 0.25, 0.2533], ["Se", "2e", 0.7103, 0.25, 0.0672], ["Se", "2e", 0.6493, 0.25, 0.9215], ["Se", "2e", 1.0616, 0.25, 0.7301]], "relaxed_in": "BLYP", "starting_structure": "a measured one from the Crystallography Open Database", "before_relaxation": {"space_group": "P2_1/m", "cell": {"a": 10.009, "b": 3.48, "c": 15.497, "beta": 108.04}, "sites": [["Nb", "2e", 0.0347, 0.25, 0.3815], ["Nb", "2e", 0.3329, 0.25, 0.0387], ["Nb", "2e", 0.3897, 0.25, 0.7059], ["Se", "2e", 0.1244, 0.25, 0.5665], ["Se", "2e", 0.4029, 0.25, 0.2241], ["Se", "2e", 0.4613, 0.25, 0.9054], ["Se", "2e", 0.5775, 0.25, 0.4131], ["Se", "2e", 0.7533, 0.25, 0.5877], ["Se", "2e", 0.7785, 0.25, 0.2512], ["Se", "2e", 0.8312, 0.25, 0.0755], ["Se", "2e", 0.842, 0.25, 0.9246], ["Se", "2e", 0.9355, 0.25, 0.739]]}}, "values": {"volume_Å3_per_atom": 43.69, "density_g_per_cm3": 3.13, "formation_energy_eV_per_atom": -0.62, "band_gap_eV": 0.0, "magnetic_order": "none"}, "measured": ["The calculation began from the structure of COD 1009037 (Hodeau et al., Journal of Physics C Solid State Physics, 1978, doi:10.1088/0022-3719/11/20/009)."], "notes_on_the_results": {"notes": ["Relaxed NbSe₃: space group P2_1/m, 24 atoms in the primitive cell, 43.69 Å³ per atom, 3.13 g/cm³", "Neighbours: Nb1 and Nb2 have 8 Se at 2.68 to 2.84 Å. Nb3 has 8 Se at 2.67 to 3.14 Å. Se1 has 4 Nb (2 at 2.69, 1 at 2.83 and 1 at 3.00 Å). Se2 has 3 Nb (2 at 2.73 and 1 at 2.80 Å) and 1 Se at 2.98 Å. Se3 has 4 Nb (2 at 2.68, 1 at 2.83 and 1 at 3.14 Å). Se4 has 2 Nb at 2.67 Å and 2 Se at 2.91 and 2.98 Å. Se5 has 2 Se at 2.48 and 2.91 Å and 2 Nb at 2.73 Å. Se6 has 3 Nb (2 at 2.71 and 1 at 2.84 Å). Se7, Se8 and Se9 have 1 Se at 2.40 to 2.48 Å and 2 Nb at 2.71 to 2.73 Å. The shortest Nb–Nb distance is 3.60 Å.", "The strongest bonds, judged by their lengths, form layers.", "DFT ends in this structure from a learned potential's guess. From the starting structure it ends in a similar one, which isn't clearly lower.", "Formation energy: −0.620 eV per atom, from bcc Nb (space group Im-3m) and trigonal Se (space group P3_121).", "Magnetism: no moments. No lower state came from starting with parallel spins.", "Band gap (BLYP): none, so it is a metal. The density of states at the Fermi level, averaged over about 0.1 eV, is 0.18 per eV per atom."], "on_the_method": {"caveats": ["Its layers, chains or molecules are all but unbound in this functional, so its volume probably depends on where the relaxation stopped."]}}, "run_times": {"this_calculation": ["The learned potential PET-MAD, first guess at the structure, which DFT may not use (24 atoms): 16 s on 4 vCPUs (AMD EPYC).", "BLYP single point, 3 runs (24 atoms): from 17 s (36 k-points, light settings) to 29 s (24 k-points, spin-polarised) on 4 vCPUs (AMD EPYC), summing to 72 s.", "BLYP single point, 5 runs (24 atoms, light settings): from 11 s (36 k-points, spin-polarised) to 50 s (40 k-points, spin-polarised, cell with vacuum) on 16 vCPUs, summing to 2.1 min.", "BLYP relaxation, 8 runs (24 atoms): from 8 s (20 k-points, 2 steps) to 5.2 min (54 k-points, 18 steps) on 16 vCPUs, summing to 17 min.", "BLYP single point with band energies (24 atoms, 54 k-points, bands at 98 k-points): 45 s on 16 vCPUs (AMD EPYC).", "Together these used 5.5 vCPU-hours."]}}